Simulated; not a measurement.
{"formula": "Y2Pd4InSn3", "space_group": "P-4m2", "property": "optical response and colour of a metal", "method": {"name": "r²SCAN", "program": "dft", "known_error": "In our tests on 21 metals, its reflectance near 633 nm missed the measured one by 4 percentage points in the median, but by 19 to 28 in copper, TiN and AuAl₂, and in an earlier test by 38 in VN."}, "notes": ["The spectrum is that of independent particles, without local fields or spin–orbit coupling. The free electrons' damping isn't calculated, but taken as 0.1 eV. The transitions between bands are smeared by 0.1 eV, and their lifetimes, which would smooth peaks and dips, are left out.", "A reflectance is a flat surface's at normal incidence, and the colour is that of its mirror reflection in daylight. They and ε are means over polarisations. The film is free-standing and has that mean ε, and the sunlight is AM1.5G. The sphere is far smaller than the wavelength, and a value for a range is a mean over photon energy. The dip is the lowest clear local minimum from 390 to 750 nm, and its place is only rough.", "The lowest plasmon is taken as the first energy at which ε₁ rises through zero with an ε₂ under 2, or under 5 if that zero is sharp. The strongest peak of energy loss can lie far higher. Over 8 eV ε₁ often grazes zero, so the plasmon can be many eV wide, and another zero could have counted. Its energy hasn't been tested against measurement."], "values": {"unscreened_plasma_energy_of_free_electrons_eV": 4.99, "least_unscreened_plasma_energy_over_polarisations_eV": 4.65, "polarisation_of_plasmon_and_onset": "none, as they are those of the mean ε", "lowest_plasmon_eV": 12.77, "interband_onset_eV": null, "reflectance_percent": {"450 nm": 38, "550 nm": 46, "633 nm": 59, "650 nm": 60}, "permittivity_at_633_nm": {"ε1": -5.5, "ε2": 11}, "dip_in_reflectance": {"wavelength_nm": 420, "reflectance_percent": 37}, "interband_ε2": {"0.5 eV": 55, "0.75 eV": 32, "1 eV": 23, "1.25 eV": 17, "1.5 eV": 13, "2 eV": 10, "3 eV": 9.2, "5 eV": 6.2}, "plasmonic_quality_−ε1/ε2_at_633_nm": 0.49, "colour_CIELAB": {"L*": 75, "a*": 4, "b*": 10, "C*": 11}, "sunlight_absorbed_by_an_opaque_piece_percent": 40, "daylight_through_a_10_nm_film_percent": 40, "width_of_hyperbolic_range_eV": 0.0, "absorption_of_a_small_sphere_in_water_um2_per_um3": {"400 to 700 nm": 24, "700 to 1350 nm": 6.7}, "mean_interband_ε2_from_800_to_2500_nm": 25}, "structure": {"cell": {"a": 4.404, "c": 11.085}, "sites": [["Y", "2g", 0, 0.5, 0.2441], ["Pd", "1a", 0, 0, 0], ["Pd", "1b", 0.5, 0.5, 0], ["Pd", "2g", 0, 0.5, 0.6392], ["In", "1c", 0.5, 0.5, 0.5], ["Sn", "1d", 0, 0, 0.5], ["Sn", "2g", 0, 0.5, 0.8691]], "relaxed_in": "r²SCAN", "starting_structure": "a guess, made by putting other elements into a known structure and scaling its cell"}, "ground_state": {"method": "r²SCAN", "program": "dft", "energy_above_hull_meV_per_atom": 69, "magnetic_order": "none"}, "notes_on_the_results": {"notes": ["The free electrons' plasma energy is 4.99 eV (5.1 across c and 4.7 along c). The mean ε₁ first rises through zero at 2.62 eV, but with an ε₂ of 8.3 that is too damped to count as a plasmon. The lowest zero that is sharp, or has little loss, is the plasmon at 12.77 eV.", "Up to 8 eV, the mean ε₂ of the transitions between bands has a local peak of 11 at 3.5 eV. It is already over 1 at 0.3 eV, the lowest energy that is looked at, so no onset is given. A clear window, in which it stays under 1 just above the plasmon, is looked for only where the plasmon lies under 5 eV.", "At 633 nm, depending on the polarisation, it reflects 57% across c and 62% along c, a contrast of 6 points by the unrounded values.", "The absorption of a small sphere of it in water has no strong, clear peak between 0.5 and 5 eV, but rises to 71 μm² per μm³ by 5 eV. The sphere's plasmon needs ε₁ near −3.5 and a small ε₂.", "From 4.55 eV to 5.40 eV, ε₁ is negative for one polarisation and positive for another, and that is the widest of several such stretches. But to count as hyperbolic it has to be larger in size than ε₂ in both, and no such range is 0.05 eV wide. Within that stretch it comes nearest at 5.12 eV, where ε is 0.56 + 6.7i across c and −2.2 + 5.4i along c."]}, "run_times": {"this_property": ["r²SCAN single point with independent-particle optics (10 atoms, 294 k-points, 147-point k-mesh for the optics, 170 bands, k·p interpolation between the k-points): 2.6 min on 4 vCPUs (AMD EPYC)."]}}